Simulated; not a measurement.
{"formula": "TlTiO(PO4)", "space_group": "Pna2_1", "property": "the electronic and static permittivities, Born charges and optical vibrations at Γ", "method": {"name": "the dielectric response, starting from the crystal as relaxed in PBE0", "program": "our DFT code", "run_in": "PBE0", "by_quantity": ["birefringence: PBE0, of the electrons alone, at long wavelengths; in size", "refractive index: PBE0, of the electrons alone, at long wavelengths"], "in_general": "Perturbation theory gives the electronic permittivity and, except in most magnets, the Born charges. Where it can't take the ground state's functional, another stands in. Harmonic vibrations give the ions' part. Against measurements, r²SCAN's electronic permittivity was typically 5% off (HSE06's 2%), at worst 31% high or 66% low, and the top frequency 3%. Across 120 crystals, r²SCAN's static permittivity was typically 4% off below 20, and 21% above. Our DFT code gives the electrons' response and force constants. A repeat uses VASP. Our own scripts take slopes where runs give only forces or Berry phases, impose symmetry and sum rules, find the modes, and apply Gonze and Lee's formulas.", "caveats": ["Our DFT code calculated the response to a field and the vibrations at Γ by perturbation theory in PBE0, for the relaxed crystal. The force constants come from a coarser k-mesh than usual, and are corrected by the change that r²SCAN shows between the two. The field's k-mesh was a little too coarse. So the response is corrected by two thirds of the change that r²SCAN shows from that mesh to a converged one, since HSE06's electronic permittivity changed by about that share in our tests.", "Those differ slightly, which adds to the error of any difference between the runs, and can by itself fail a check."]}, "structure": {"cell": {"a": 12.978, "b": 6.511, "c": 10.563}, "sites": [["Tl", "4a", 0.102, 0.1936, 0], ["Tl", "4a", 0.116, 0.7894, 0.2445], ["Ti", "4a", 0.1305, 0.5001, 0.5731], ["Ti", "4a", 0.2459, 0.7661, 0.8233], ["P", "4a", 0.0009, 0.3381, 0.3163], ["P", "4a", 0.1813, 0.0047, 0.5644], ["O", "4a", 0.014, 0.5387, 0.6925], ["O", "4a", 0.0147, 0.485, 0.4276], ["O", "4a", 0.0945, 0.7992, 0.8374], ["O", "4a", 0.099, 0.2079, 0.2982], ["O", "4a", 0.1154, 0.195, 0.5913], ["O", "4a", 0.1162, 0.8141, 0.5349], ["O", "4a", 0.2227, 0.4607, 0.435], ["O", "4a", 0.2223, 0.5504, 0.6887], ["O", "4a", 0.249, 0.4612, 0.1795], ["O", "4a", 0.2474, 0.546, 0.9499]], "relaxed_in": "PBE0", "starting_structure": "a measured one from the Crystallography Open Database"}, "values": {"electronic_permittivity": 3.84, "static_permittivity": 21.9, "refractive_index": 1.961, "birefringence": 0.056, "lowest_optical_vibration_at_Γ_in_cm⁻¹": 26, "highest_vibration_at_Γ_without_the_longitudinal_shift_in_cm⁻¹": 1124, "highest_vibration_at_Γ_with_the_longitudinal_shift_in_cm⁻¹": 1132}, "notes_on_the_results": {"notes": ["Our DFT code calculated the response to a field and the vibrations at Γ by perturbation theory in PBE0, for the relaxed crystal. The force constants come from a coarser k-mesh than usual, and are corrected by the change that r²SCAN shows between the two. The field's k-mesh was a little too coarse. So the response is corrected by two thirds of the change that r²SCAN shows from that mesh to a converged one, since HSE06's electronic permittivity changed by about that share in our tests. Uncorrected, its mean is 3.81.", "Electronic permittivity ε∞, with the ions held: 3.74 along a, 3.84 along b and 3.96 along c, with a mean of 3.84. Well below the gap and above the vibrations, the mean gives a refractive index of 1.961, and the birefringence is 0.056.", "Born charges in e, as means over directions, with their range over an element's sites: Tl +1.82, Ti +5.54 to +5.85, P +4.17 to +4.30, O −2.84 to −2.08.", "Static permittivity, with the ions free and the cell held: 17.3 along a, 20.0 along b and 28.5 along c, with a mean of 21.9. Of the 18.1 that the ions add to the mean, 1.51 comes from the vibration at 70 cm⁻¹ (kinetic energy 52% Tl, 27% O and 12% Ti) and 1.48 from that at 44 cm⁻¹ (57% Tl, 22% O and 13% Ti). The lowest vibration that adds 0.1 or more is at 29 cm⁻¹ (88% Tl), and adds 0.92. The polar vibrations' mean frequency, weighted by what each adds and taken over inverse squares, is 75 cm⁻¹.", "Optical vibrations at Γ, without the longitudinal shift, run from 26 to 1124 cm⁻¹, and number 189. The lowest one's kinetic energy is 98% Tl, and the highest one's 64% O and 34% P. With the field that a long polar wave brings, the highest frequency in any direction is 1132 cm⁻¹."]}, "run_times": {"this_calculation": ["Our DFT code, PBE0 DFPT Γ-point phonons with their ground state (64 atoms, 4 k-points): 3.8 h on 32 vCPUs (Intel Xeon).", "Our DFT code, r²SCAN DFPT Γ-point phonons with their ground state, 2 runs (64 atoms): 1.9 min (4 k-points) and 7.8 min (12 k-points) on 16 vCPUs (AMD EPYC).", "Our DFT code, PBE0 single point (64 atoms, 4 k-points): 4.7 min on 16 vCPUs (Intel Xeon).", "Our DFT code, PBE0 DFPT permittivity and Born charges with their ground state (64 atoms, 4 k-points): 19 min on 32 vCPUs (AMD EPYC).", "Our DFT code, r²SCAN DFPT permittivity and Born charges with their ground state (64 atoms, 4 k-points): 5.8 min on 16 vCPUs (Intel Xeon).", "Our DFT code, r²SCAN DFPT permittivity and Born charges with their ground state (64 atoms, 12 k-points, further k-points of its own for the field's response): 92 s on 16 vCPUs (Intel Xeon).", "Together these used 137 vCPU-hours."]}}